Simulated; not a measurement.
{"subject": "a clean grain boundary", "material": "Ru (hcp)", "boundary": "(32-53) twin boundary", "method": "Plane-wave PAW DFT in our DFT code, at 0 K, without vibrations or spin–orbit coupling. The cell is a periodic bicrystal of 100 atoms, with two equivalent boundaries about 13 Å apart. r²SCAN relaxed its atoms (to 0.01 eV/Å, from a shaken start in place of the program's test for saddles) and its third vector, with the other two held at r²SCAN's bulk lattice. The boundary's energy is the bicrystal's excess over the perfect crystal, on the same k-points in the plane. The work of separation is the energy to part one boundary into two faces in the same repeat, so it has no plastic work and no larger reconstruction. The faces are as the cut leaves them, and may keep part of the boundary. r²SCAN relaxed the faces on a coarser mesh, and their energy is on the bicrystal's. The values in PBEsol and RPBE are single points on r²SCAN's structures, scaled evenly to each method's own bulk volume. The bicrystal's mesh has 64 k-points, a Gaussian smearing of 0.15 eV is extrapolated to none, and the smooth cutoff's middle is 450 eV in r²SCAN, 450 eV in PBEsol and 450 eV in RPBE. The search for lower electronic states was on for these energies.", "search": "Potentials only proposed the structures. 2,416 trials, many with annealing, varied the grains' slide and the boundary's number of atoms, in repeats of up to 2 coincidence cells. Most ran on the learned potential NEP89, and the learned potential PET-MAD ranked the best. The first two searches, which were independent, ended on the same energy. r²SCAN relaxed 5 candidates, and this is the lowest that ended soundly, or the simplest within 0.003 J/m² plus 0.7% of it. The cut is the weakest that the potential found among 87 flat and wavy ones, with the two weakest compared in r²SCAN.", "lab_check": "This sort missed its lab check, of clean boundaries in metals. The median of three of our higher-energy boundaries stood for a polycrystal. The energies were measured hot, and ours are at 0 K. Works of separation are unchecked.", "our_tests": "These are of samples from all our crystals. Of 62 boundaries searched again, about three times as long and from other seeds, 4 fell by 3 to 5% in energy and no other by over 1%. In 30, grains 1.7 times as thick changed the energy by 1.3% on average (at most 6.5%), and the excess volume by 0.03 Å (10% of its mean). Relaxing 13 again, with no symmetry and the program's own tolerances and test for saddles, left 12 within 0.5%, while one grain of the other transformed. On six, VASP's r²SCAN was within 3% of our DFT code's in the work of separation, and in the energy within 4%, or 0.003 J/m² for a twin of 0.02.", "geometry": {"relation": "The upper grain is the lower one turned by 180° about the boundary's normal.", "disorientation_deg": 43, "lower_grain's_directions": {"x": "[2-1-1-3]"}, "r²SCAN_lattice_constants_A": [2.704, 2.704, 4.262], "in_series": ["twins by 180° about the boundary's normal"]}, "boundary_energy_J_m2": {"r²SCAN": 2.134, "PBEsol": 2.247, "RPBE": 1.938}, "work_of_separation_J_m2": {"r²SCAN": 4.93, "PBEsol": 5.32, "RPBE": 4.12}, "agreement": "The methods agree on the sign of the boundary's energy, and span 14% of r²SCAN's value. The methods agree on the sign of the work of separation, and span 24% of r²SCAN's value.", "r²SCAN_form": {"about": "A bond joins atoms within 3.24 Å. An atom is disturbed if its nearest shells, of twelve or more atoms, lie, as a root mean square, over a tenth of the shortest bond from their places in either grain. A hole's radius is the distance from its middle to the nearest nucleus. Counts are for one boundary.", "excess_volume_A3_per_A2": 0.25, "repeat_in_coincidence_cells": 1, "repeat's_area_A2": 53.7, "the_boundary's_plane_is": "no mirror or glide plane", "disturbed_atoms_per_nm2": 35.4, "net_bonds_missing_per_nm2": 9.3, "bonds_cut_in_separation_per_nm2": 55.9, "shortest_distances_A": {"bicrystal": {"Ru–Ru": 2.42}, "bulk": {"Ru–Ru": 2.64}}, "roomiest_hole's_radius_A": {"bicrystal": 2.04, "bulk": 1.89}}, "r²SCAN_sites": {"about": "The 12 most disturbed of the boundary's unlike sites, and then the bulk's.", "columns": ["element", "height_over_the_boundary_A", "in_each_repeat", "bonds", "shortest_bond_A", "mean_bond_A", "voronoi_volume_A3", "bader_charge_e"], "rows": [["Ru", -0.24, 1, 11, 2.42, 2.62, 13.1, -0.03], ["Ru", 0.17, 1, 12, 2.42, 2.7, 13.5, -0.02], ["Ru", -0.68, 1, 11, 2.62, 2.8, 16.4, -0.02], ["Ru", 0.71, 1, 11, 2.51, 2.78, 15.9, -0.01], ["Ru", 0.24, 1, 12, 2.52, 2.73, 14.0, -0.02], ["Ru", 1.13, 1, 11, 2.56, 2.75, 15.2, 0.01], ["Ru", -1.13, 1, 11, 2.62, 2.75, 15.3, 0.01], ["Ru", -0.39, 1, 12, 2.59, 2.72, 14.1, -0.02], ["Ru", 0.94, 1, 12, 2.55, 2.69, 13.6, 0.0], ["Ru", -2.1, 1, 11, 2.42, 2.61, 12.9, -0.02], ["Ru", -0.98, 1, 12, 2.54, 2.69, 13.5, 0.02], ["Ru", 2.06, 1, 11, 2.42, 2.61, 13.1, -0.01], ["Ru", "bulk", null, 12, 2.64, 2.67, 13.5, 0.0]]}, "r²SCAN_other_forms": [{"repeat_in_coincidence_cells": 2, "boundary_energy_J_m2": 2.209, "excess_volume_A3_per_A2": 0.29}, {"repeat_in_coincidence_cells": 2, "boundary_energy_J_m2": 2.214, "excess_volume_A3_per_A2": 0.27}], "r²SCAN_structure": {"about": "The relaxed bicrystal, in Cartesian Å. One boundary lies at z = 12.82, and the other at about 0.", "cell": [[5.048, 0.0, 0.0], [-0.022, 10.641, 0.0], [0.0, 0.0, 25.635]], "atoms": ["Ru 3.55 8.10 0.17", "Ru 0.78 3.61 0.24", "Ru 2.68 10.38 0.71", "Ru 2.35 5.82 0.94", "Ru 4.57 1.57 1.13", "Ru 4.92 6.37 1.54", "Ru 2.11 2.16 1.80", "Ru 1.75 8.22 2.06", "Ru 3.91 4.06 2.24", "Ru 4.26 8.68 2.53", "Ru 0.97 10.60 2.77", "Ru 1.36 4.53 2.92", "Ru 3.53 0.43 3.34", "Ru 3.13 6.46 3.40", "Ru 0.27 2.32 3.74", "Ru 0.62 6.97 4.01", "Ru 2.82 2.84 4.33", "Ru 2.47 8.88 4.43", "Ru 4.62 4.72 4.83", "Ru 4.98 9.39 4.98", "Ru 1.73 0.62 5.30", "Ru 2.09 5.24 5.44", "Ru 4.25 1.13 5.87", "Ru 3.89 7.16 5.90", "Ru 1.01 3.01 6.29", "Ru 1.37 7.67 6.50", "Ru 3.54 3.52 6.89", "Ru 3.17 9.55 6.92", "Ru 0.28 5.43 7.33", "Ru 0.65 10.06 7.49", "Ru 2.45 1.29 7.80", "Ru 2.81 5.95 7.93", "Ru 4.95 1.79 8.36", "Ru 4.61 7.84 8.43", "Ru 1.74 3.70 8.77", "Ru 2.10 8.36 9.03", "Ru 4.27 4.22 9.39", "Ru 3.89 10.23 9.48", "Ru 1.03 6.14 9.86", "Ru 1.41 0.08 10.01", "Ru 3.17 1.98 10.29", "Ru 3.56 6.63 10.50", "Ru 0.63 2.46 10.72", "Ru 0.28 8.52 11.01", "Ru 2.43 4.37 11.26", "Ru 2.86 9.08 11.69", "Ru 4.99 4.92 11.84", "Ru 4.84 0.28 12.13", "Ru 1.73 6.83 12.43", "Ru 3.98 2.71 12.57", "Ru 1.48 2.54 12.99", "Ru 4.25 7.03 13.05", "Ru 2.35 0.26 13.52", "Ru 2.68 4.82 13.76", "Ru 0.46 9.07 13.95", "Ru 0.11 4.27 14.36", "Ru 2.91 8.48 14.62", "Ru 3.27 2.43 14.87", "Ru 1.12 6.58 15.06", "Ru 0.76 1.96 15.34", "Ru 4.05 0.04 15.59", "Ru 3.66 6.11 15.73", "Ru 1.50 10.21 16.15", "Ru 1.89 4.18 16.22", "Ru 4.75 8.32 16.55", "Ru 4.40 3.67 16.83", "Ru 2.21 7.80 17.15", "Ru 2.56 1.76 17.25", "Ru 0.41 5.92 17.65", "Ru 0.05 1.25 17.80", "Ru 3.29 10.02 18.12", "Ru 2.93 5.40 18.25", "Ru 0.77 9.51 18.69", "Ru 1.14 3.48 18.72", "Ru 4.01 7.63 19.11", "Ru 3.66 2.97 19.32", "Ru 1.48 7.12 19.70", "Ru 1.85 1.09 19.73", "Ru 4.74 5.21 20.15", "Ru 4.38 0.58 20.31", "Ru 2.58 9.35 20.62", "Ru 2.21 4.69 20.75", "Ru 0.07 8.86 21.18", "Ru 0.42 2.80 21.25", "Ru 3.28 6.94 21.58", "Ru 2.93 2.28 21.85", "Ru 0.76 6.42 22.21", "Ru 1.13 0.41 22.30", "Ru 4.00 4.50 22.67", "Ru 3.61 10.56 22.83", "Ru 1.85 8.66 23.11", "Ru 1.47 4.01 23.32", "Ru 4.40 8.18 23.53", "Ru 4.74 2.12 23.83", "Ru 2.60 6.27 24.07", "Ru 2.17 1.57 24.51", "Ru 0.04 5.72 24.66", "Ru 0.18 10.36 24.95", "Ru 3.29 3.81 25.25", "Ru 1.05 7.93 25.39"]}, "notes_on_the_results": {"doubts": ["In r²SCAN the cleaved cell is spin-polarised."]}, "run_times": ["search for the boundary's low forms, on the learned potential NEP89 (in LAMMPS) and the learned potential PET-MAD, 2 runs: 1,066 to 1,080 s each on 16 vCPUs (AMD EPYC).", "r²SCAN relaxation of the bulk, in our DFT code (2 atoms): 21 s on 16 vCPUs (AMD EPYC).", "r²SCAN relaxation of one form of the boundary, with single points of it and of the perfect crystal, in our DFT code, 3 runs (90 to 100 atoms): 644 to 1,072 s each on 16 vCPUs (AMD EPYC, Intel Xeon).", "r²SCAN relaxation of one form of the boundary, with single points of it and of the perfect crystal, in our DFT code, 2 runs (198 to 202 atoms): 1,181 to 1,332 s each on 32 vCPUs (AMD EPYC).", "r²SCAN single points of the bicrystal and the perfect crystal, in our DFT code, 3 runs (100 to 202 atoms): 1,165 to 5,219 s each on 32 vCPUs (AMD EPYC).", "search for the weakest cut, on the learned potential PET-MAD (100 atoms): 107 s on 16 vCPUs (AMD EPYC).", "r²SCAN relaxation and single point of the cleaved cell, in our DFT code, 2 runs (100 atoms): 5,348 to 11,533 s each on 32 vCPUs (AMD EPYC, Intel Xeon).", "PBEsol relaxation of the bulk, in our DFT code (2 atoms): 17 s on 16 vCPUs (AMD EPYC).", "PBEsol single points of the bicrystal and the perfect crystal, in our DFT code (100 atoms): 928 s on 16 vCPUs (AMD EPYC).", "PBEsol single point of the cleaved cell, in our DFT code (100 atoms): 621 s on 32 vCPUs (AMD EPYC).", "RPBE relaxation of the bulk, in our DFT code (2 atoms): 17 s on 16 vCPUs (AMD EPYC).", "RPBE single points of the bicrystal and the perfect crystal, in our DFT code (100 atoms): 982 s on 16 vCPUs (AMD EPYC).", "RPBE single point of the cleaved cell, in our DFT code (100 atoms): 789 s on 32 vCPUs (AMD EPYC).", "r²SCAN single points of the bicrystal and the perfect crystal, in our DFT code, in which at least one calculation stopped for want of memory: 4,071 s on 32 vCPUs (AMD EPYC)."]}